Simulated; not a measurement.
{"formula": "Ca2Au3In", "space_group": "Imm2", "property": "orbital make-up of the electronic states", "method": {"name": "r²SCAN, with Löwdin's projections of the states", "program": "our DFT code", "known_error": "In our tests on 61 crystals, our DFT code and VASP agreed within 0.05 eV on a centre and 1 point on a share nine times in ten, but another choice of orbitals often changes a share by 10 to 60% of itself, and typically moves a centre by 0.1 eV, or by 0.3 for an early metal's d and 0.7 for a metal's p."}, "notes": ["Our DFT code projects the states on free atoms' orbitals, made orthogonal by Löwdin's method, and our own script averages over energy, so counts and shares are approximate.", "A shell's centre is the mean energy of the middle 80% of its filled states, over all its element's atoms, and its marks are the means around their 10% and 90% points. Its count includes its share of the bonds, so a formally empty shell has one too.", "Energies are from the Fermi level, and states are counted down to −12 eV, or −17 for In 5s and In 5p. A shell may have gaps between its marks, so its centre is a mean and needn't be a level. Weight in a distant band can pull a mark far out, and the centre too.", "Densities of states are of both spins, and are converged to about 5%, except beside narrow peaks and in dips. Those at the Fermi level are averaged over about 0.1 eV, so beside a steep edge they take in its tail.", "The rest of the states lies in shells that aren't named, such as most elements' outer s, or in no orbital, as between the atoms. Most metals' empty p shells aren't projected on, so their neighbours' counts and shares take in part of that weight.", "The empty d shell of Ca is projected on for the shares, and not for the counts.", "The d shell of Ca is wide enough to take in part of the neighbours' states, so its weight at the Fermi level can be too high.", "These states are calculated without spin–orbit coupling, which would split Au 5d and In 5p."], "structure": {"cell": {"a": 4.066, "b": 4.117, "c": 17.927}, "sites": [["Ca", "2a", 0, 0, 0], ["Ca", "2b", 0, 0.5, 0.2181], ["Au", "2a", 0, 0, 0.4206], ["Au", "2a", 0, 0, 0.5705], ["Au", "2b", 0, 0.5, 0.6704], ["In", "2b", 0, 0.5, 0.823]], "relaxed_in": "r²SCAN", "starting_structure": "a calculated one from the Alexandria database"}, "values": {"filled_shells": {"Au 5d": {"electrons_per_atom": 9.8, "centre_eV": -4.77, "lower_mark_eV": -6.0, "upper_mark_eV": -3.5}, "In 5s": {"electrons_per_atom": 1.6, "centre_eV": -5.48, "lower_mark_eV": -7.7, "upper_mark_eV": -1.4}, "In 5p": {"electrons_per_atom": 2.5, "centre_eV": -2.43, "lower_mark_eV": -5.7, "upper_mark_eV": -0.3}}, "states_at_the_fermi_level_per_eV_per_atom": 0.53, "mean_states_per_eV_per_atom_in_ranges_from_the_fermi_level": {"−1.5 to 0 eV": 0.32, "−0.3 to 0 eV": 0.4, "0 to 0.3 eV": 0.54, "0 to 1.5 eV": 0.47}, "shares_at_the_fermi_level_percent": {"In 5p": 29, "Ca 3d": 27, "Au 5d": 7, "In 5s": 2, "the rest": 35}, "states_at_the_fermi_level_per_eV_per_atom_of_its_element": {"Ca 3d": 0.43, "Au 5d": 0.073, "In 5s": 0.071, "In 5p": 0.9}}, "ground_state": {"method": "r²SCAN", "program": "our DFT code", "energy_above_hull_meV_per_atom": 85, "magnetic_order": "none"}, "notes_on_the_results": {"notes": ["Within 1.5 eV of the Fermi level the density of states, per eV and atom and averaged over about 0.1 eV, is highest (0.60) at the upper end of that range. Within 1.5 eV of the Fermi level it is lowest (0.23) at −1.25 eV."]}, "run_times": {"this_property": ["Our DFT code, r²SCAN single point with density of states, 2 runs (6 atoms, 9×9×9 k-mesh, 17×17×17 k-mesh for the density of states): 67 to 78 s each on 16 vCPUs (Intel Xeon).", "Of these, the runs added for the analysis of the shells (methods run: r²SCAN) used 21 vCPU-minutes.", "Of these, the runs added for the analysis of the Fermi level (methods run: r²SCAN) used 18 vCPU-minutes.", "A calculation may also rest on runs that weren't added for it."]}}